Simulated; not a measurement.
{"material": "amorphous Ge₁₉Te₄₂S₃₉", "nominal_atomic_percent": {"Ge": 19.0, "S": 39.0, "Te": 42.0}, "how_its_cells_were_made": "A learned potential (a NEP) cooled 6 melts of about 100 atoms (starting temperature 1200 K) at 0.7 K/ps, under 0.3 GPa, and another, PET-MAD, annealed them. VASP, in r²SCAN+rVV10 without spin, then relaxed each glass's atoms and volume at 0 K. The melts were cooled under a load, which was chosen to bring six trial glasses near their measured densities. So fast a quench leaves more disorder than a real glass has, and the composition may really crystallise or unmix.", "caution": "Some of these results are doubtful; see the notes after them.", "cell": "Number 6 of 6. One cell's values scatter about the glass's.", "atoms_in_the_cell": {"Ge": 19, "S": 39, "Te": 42}, "structure": {"method": "A learned potential's quench, last relaxed in r²SCAN+rVV10 by our DFT code.", "cubic_cell_side_angstrom": 14.672, "positions_angstrom": {"Ge": [[14.47, 2.76, 1.68], [11.55, 13.17, 6.81], [12.95, 5.03, 13.77], [13.62, 0.03, 0.92], [9.98, 7.4, 10.89], [4.29, 5.91, 11.89], [0.95, 11.91, 2.23], [9.13, 11.84, 12.85], [0.99, 9.75, 1.01], [14.12, 13.68, 12.27], [6.77, 7.12, 12.74], [11.77, 10.32, 6.22], [14.22, 9.29, 4.08], [9.69, 13.19, 9.67], [12.84, 6.55, 10.57], [1.52, 10.94, 12.54], [3.88, 8.67, 13.94], [8.25, 10.28, 9.79], [13.2, 7.22, 7.09]], "S": [[12.52, 14.06, 13.79], [13.27, 11.75, 7.04], [11.91, 8.46, 11.24], [6.06, 8.49, 14.39], [7.44, 10.79, 11.82], [11.46, 8.55, 7.52], [2.68, 13.31, 2.06], [14.22, 5.64, 12.04], [11.24, 14.42, 8.61], [3.32, 4.46, 10.57], [5.93, 5.09, 13.24], [2.72, 6.96, 13.09], [10.33, 11.06, 9.64], [12.53, 1.69, 2.0], [8.51, 8.09, 9.37], [11.81, 14.51, 5.05], [5.61, 7.42, 10.86], [3.73, 10.57, 12.77], [10.0, 11.68, 6.17], [8.18, 12.27, 0.18], [13.7, 13.03, 2.4], [0.24, 9.44, 13.63], [8.97, 7.27, 12.9], [3.13, 9.08, 1.33], [14.61, 4.71, 0.61], [0.87, 1.12, 0.6], [14.44, 8.24, 2.14], [7.26, 10.52, 3.08], [12.05, 9.73, 4.09], [11.72, 6.64, 14.65], [9.77, 13.78, 11.84], [10.9, 5.49, 10.12], [6.78, 11.04, 8.38], [1.27, 12.96, 13.47], [13.3, 12.11, 11.02], [1.0, 10.96, 4.28], [14.36, 6.8, 8.96], [11.03, 10.72, 13.19], [0.19, 8.22, 5.95]], "Te": [[9.95, 4.92, 0.72], [12.35, 2.27, 10.78], [3.77, 2.96, 1.9], [2.89, 11.02, 6.98], [6.05, 14.45, 13.96], [4.03, 1.37, 12.98], [1.67, 13.7, 7.84], [13.53, 1.3, 5.91], [6.95, 3.63, 4.38], [3.82, 0.94, 8.67], [8.34, 7.99, 3.12], [4.7, 1.92, 4.3], [8.3, 1.35, 13.53], [8.22, 1.67, 9.81], [0.85, 11.0, 10.06], [2.51, 6.56, 4.05], [10.82, 9.91, 0.78], [3.61, 10.12, 9.41], [8.65, 3.63, 7.87], [2.95, 5.56, 6.57], [12.4, 4.87, 6.31], [6.78, 10.66, 5.39], [5.46, 3.03, 10.24], [8.33, 0.49, 2.6], [7.73, 2.8, 1.15], [4.25, 8.95, 5.05], [5.6, 13.25, 4.95], [13.0, 5.17, 3.67], [4.46, 5.58, 2.28], [7.31, 13.79, 8.78], [1.23, 0.05, 5.3], [9.84, 5.53, 3.41], [0.22, 1.21, 11.08], [10.14, 12.44, 1.62], [11.55, 2.86, 13.32], [3.17, 14.29, 11.06], [8.9, 1.78, 5.03], [8.33, 7.88, 5.84], [0.85, 3.76, 3.86], [5.55, 6.97, 6.62], [4.76, 12.09, 2.56], [5.91, 3.89, 7.49]]}}, "density": {"method": "The volume that VASP's r²SCAN+rVV10 gave after the learned potential's quench.", "known_error": "It was about 4% under the measured density in 32 chalcogenide glasses and films.", "g_per_cm3": 4.2}, "thermal_conductivity": {"method": "Calculated by the harmonic theory of Allen and Feldman, in r²SCAN+rVV10 without spin, by our plane-wave PAW DFT code. That relaxed the cell's atoms again at its volume, to 0.003 eV/Å, and found its force constants by perturbation theory, at 300 eV and Γ. They were interpolated to 4×4×4 wavevectors. The long-ranged forces of the Born charges are left out in this cell, where the filled and empty levels at that k-point, which may be a defect's, lie within 0.5 eV, and the levels there are smeared by 0.05 eV. A mode's diffusivity sums its couplings to the others by the heat flux, and we gave that sum's delta function a Gaussian's standard deviation of 0.43 meV, which is four spacings of the lower half of the modes. The modes have Bose–Einstein statistics, and the structure is frozen at every temperature. Anharmonicity, the long free paths of sound waves, any electrons' heat and a film's interfaces are left out.", "known_error": "It usually reads low, and it failed its check on changes. For about 35 chalcogenide glasses and films at room temperature, it gave a median of about 0.75 of the measured value, and 0.6 to 1.15 for eight in ten. Most bulk selenides read about 0.7, as did Ge₂Sb₂Te₅, the best-measured film, while one laboratory's films and two Te-rich glasses mostly read high. It followed the changes among bulk Ge–Ga–Se glasses, but among like tellurides it did worse than assuming none. Other temperatures are unchecked, and many such glasses soften or crystallise below 600 K.", "cautions": ["Some of these results are doubtful; see the notes after them."], "at_300_k_w_per_m_k": 0.147, "along_x_y_and_z_at_300_k_w_per_m_k": [0.136, 0.15, 0.155], "by_temperature_w_per_m_k": {"100 K": 0.13, "150 K": 0.139, "200 K": 0.143, "250 K": 0.145, "300 K": 0.147, "400 K": 0.148, "500 K": 0.149, "600 K": 0.15}, "notes_on_the_results": {"cautions": ["In this cell, some interpolated modes away from Γ are imaginary, and are left out."]}}, "notes_on_the_results": {"caution": ["Some or all of this glass's cells have partly unmixed, into domains about as wide as a cell. So the values can depend on the cell's size, and needn't be a uniform glass's. "]}, "run_times": ["r²SCAN+rVV10 relaxation, perturbation theory and Allen–Feldman sums in our DFT code (100 atoms): 803 s on 16 vCPUs (AMD EPYC)."]}